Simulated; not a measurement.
{"formula": "Rb2La2PuO6", "space_group": "C2/m", "property": "magnetic ground state among collinear orders", "method": {"name": "r²SCAN+U (U = 1 eV on Pu)", "program": "dft", "known_error": "Our tests don't give its error for the magnetic order of a compound of Np or Pu, and it can choose the wrong order, or give one to a crystal that really has none."}, "notes": ["The moments are spins alone, and a site's is that within a sphere whose radius is about 0.4 of its atom's shortest bond.", "A label such as O1 counts that element's sites, in the structure's order.", "The values with spin–orbit coupling rest on a further run, with no atom moved and the spins started along c. All the others leave it out. A small change in an actinide's spin doesn't show that the coupling matters little.", "The moments on plutonium are the spins alone, without the orbital moment, which opposes the spin and is usually as large or larger. The real moments on plutonium, and their order, may be quite different, or they may vanish.", "With spin–orbit coupling a gap in r²SCAN+U is usually too narrow, so it needn't be nearer the real one than the gap without."], "caution": "Some of these results are doubtful; see the notes after them.", "values": {"magnetic_order": "ferromagnetic", "kind_of_order_is_decided_in_this_method": false, "net_moment_μB_per_formula_unit": 4.0, "magnetisation_T": 0.2, "site_moments_μB": {"Pu": 3.55, "O1": -0.04}, "with_spin_orbit": {"sizes_of_spin_moments_μB": {"Pu": 3.39}, "net_spin_moment_μB_per_formula_unit": 3.86}, "without_it_on_the_same_k_points": {"sizes_of_spin_moments_μB": {"Pu": 3.55}, "net_spin_moment_μB_per_formula_unit": 4.0}}, "structure": {"cell": {"a": 6.367, "b": 10.936, "c": 6.911, "beta": 107.14}, "sites": [["Rb", "4g", 0, 0.1665, 0], ["La", "4h", 0, 0.3341, 0.5], ["Pu", "2c", 0, 0, 0.5], ["O", "4i", 0.2454, 0, 0.3313], ["O", "8j", 0.2063, 0.1619, 0.6666]], "relaxed_in": "r²SCAN+U (U = 1 eV on Pu)", "starting_structure": "a calculated one from the Alexandria database"}, "ground_state": {"method": "r²SCAN+U", "program": "dft", "energy_above_hull_meV_per_atom": 49}, "notes_on_the_results": {"notes": ["The lowest orders that were compared lie within 1 meV per magnetic atom of each other, so in this method the crystal would order only below about 10 K, if at all, unless other pairs of spins couple more strongly.", "The magnetic order is undecided, since the lowest states are too close to rank with confidence. One of them has opposed spins and no net moment, and the values are for another.", "This is the lowest state found from six collinear starts. With the full k-points, and relaxed only where that promised a gain, the best other state, in which the share of Pu–Pu pairs that are opposed is none at 6.33 Å and all at 6.91 Å, lies within 0.1 meV per Pu of it.", "The electrons with a U may settle in several states, and this is the lowest that a search found in this cell."]}}